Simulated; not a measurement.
{"formula": "MnPd6Au2", "space_group": "C2/m", "property": "relaxed structure and formation energy", "method": {"name": "r²SCAN", "program": "dft", "known_error": "On magnetic metals in our tests, it missed measured formation enthalpies by 0.08 eV per atom and volumes by 2% on average. Its competing phases and elements may have used any of our builds. Put on one zero, their energies agreed within 0.13 meV per atom in nine of ten, but about one magnetic run in fifty ended in another state."}, "notes": ["A learned potential took the relaxation's first steps, and DFT finished it. No distortion of lower symmetry was looked for, except any that an order of spins or orbitals brings, so the crystal may be unstable against one.", "The values with spin–orbit coupling rest on a further run, with no atom moved and the spins started along c. All the others leave it out.", "The hull is built from a list of measured and predicted phases of these elements, in the same method. Most of those were relaxed by a learned potential and then loosely by DFT, which in a few left the potential's cell as it was.", "In our tests the cohesive energies of 22 transition metals missed by 0.4 eV per atom on average, and a compound carries its elements' errors in proportion.", "The states at the Fermi level are averaged over about 0.1 eV.", "A label such as Pd1 counts that element's sites, in the structure's order.", "The formation energy is relative to antiferromagnetic δ-Mn (lower in r²SCAN than its usual form), fcc Pd (ferromagnetic in r²SCAN, unlike the real metal; the moments lower that metal by about 10 meV per Pd atom) and fcc Au.", "Our list of phases has no other structure of this formula, so none was compared.", "r²SCAN can give a metal moments that are too large, or that the real one lacks, and can choose the wrong order."], "structure": {"cell": {"a": 8.816, "b": 3.968, "c": 8.354, "beta": 107.76}, "sites": [["Mn", "2a", 0, 0, 0], ["Pd", "4i", 0.0004, 0, 0.6688], ["Pd", "4i", 0.3341, 0, 0.1096], ["Pd", "4i", 0.3349, 0, 0.4447], ["Au", "4i", 0.3334, 0, 0.7782]], "relaxed_in": "r²SCAN", "before_relaxation": {"source": "a calculated one from the Open Quantum Materials Database", "space_group": "C2/m", "cell": {"a": 8.911, "b": 3.991, "c": 8.447, "beta": 107.91}, "sites": [["Mn", "2a", 0, 0, 0], ["Pd", "4i", 0.0009, 0, 0.6693], ["Pd", "4i", 0.3339, 0, 0.1092], ["Pd", "4i", 0.3348, 0, 0.4449], ["Au", "4i", 0.3342, 0, 0.7791]]}}, "values": {"formation_energy_eV_per_atom": -0.219, "energy_above_hull_meV_per_atom": 3, "cohesive_energy_eV_per_atom": 4.07, "band_gap_eV": 0.0, "states_at_fermi_level_per_eV_per_atom": 0.64, "unenhanced_sommerfeld_coefficient_mJ_per_K2_per_mol_of_atoms": 1.51, "density_g_per_cm3": 12.97, "volume_Å3_per_atom": 15.46, "magnetic_order": "ferromagnetic", "kind_of_order_is_decided_in_this_method": true, "net_moment_μB_per_formula_unit": 5.45, "formation_energy_with_spin_orbit_eV_per_atom": -0.224, "band_gap_with_spin_orbit_eV": 0.0, "states_at_fermi_level_with_spin_orbit_per_eV_per_atom": 0.66, "dimensions_of_bonding": 3, "is_polar": false, "nearest_neighbours_Å": {"Mn–Pd": 2.77, "Pd–Au": 2.77, "Pd–Pd": 2.77}, "neighbours": {"Mn": "8 Pd (2 at 2.77, 4 at 2.78 and 2 at 2.81 Å) and 4 Au at 2.80 Å [cuboctahedron]", "Pd1": "1 Mn at 2.77 Å, 3 Au (2 at 2.79 and 1 at 2.80 Å) and 8 Pd at 2.79 to 2.82 Å [cuboctahedron]", "Pd2": "4 Au (1 at 2.77, 1 at 2.79 and 2 at 2.80 Å), 3 Mn (2 at 2.78 and 1 at 2.81 Å) and 5 Pd at 2.80 Å [cuboctahedron]", "Pd3": "9 Pd at 2.77 to 2.82 Å and 3 Au (1 at 2.79 and 2 at 2.81 Å) [cuboctahedron]", "Au": "10 Pd at 2.77 to 2.81 Å and 2 Mn at 2.80 Å [cuboctahedron]"}, "shortest_distances_of_other_pairs_Å": {"Au–Au": 3.97, "Mn–Mn": 3.97}, "lowest_mixture_of_other_formulas": [{"formula": "MnPd5Au2", "space_group": "Pbam", "share_of_atoms": 0.667, "formation_energy_eV_per_atom": -0.249, "structure_is_by_analogy": true}, {"formula": "MnPd9Au2", "space_group": "P4/mmm", "share_of_atoms": 0.333, "formation_energy_eV_per_atom": -0.168, "structure_is_from": "Alexandria"}], "energy_above_that_mixture_meV_per_atom": 3}, "notes_on_the_results": {"notes": ["The relaxed crystal is itself among the listed phases, one from OQMD."]}, "run_times": {"relaxation_and_ground_state": ["The learned potential PET-OMat, first guess at the structure, which DFT may not use (9 atoms): 13 s on 4 vCPUs (Intel Xeon).", "r²SCAN single point (9 atoms, 72 k-points, spin-polarised): 29 s on 4 vCPUs (Intel Xeon).", "r²SCAN single point, 20 runs (spin-polarised): from 10 s (9 atoms, 240 k-points, light settings) to 2.7 min (36 atoms, 200 k-points) on 16 vCPUs, summing to 13 min.", "r²SCAN relaxation, 4 runs (spin-polarised): from 18 s (9 atoms, 288 k-points, 5 steps) to 4.4 min (36 atoms, 200 k-points, 4 steps) on 16 vCPUs (Intel Xeon), summing to 6.5 min.", "r²SCAN single point (36 atoms, 180 k-points, spin-polarised): 23 min on 32 vCPUs (Intel Xeon).", "r²SCAN relaxation (36 atoms, 180 k-points, spin-polarised, 5 steps): 81 min on 32 vCPUs (Intel Xeon).", "r²SCAN single point with band energies (9 atoms, 800 k-points, bands at 451 k-points, spin-polarised): 44 s on 16 vCPUs (Intel Xeon).", "r²SCAN single point with density of states (9 atoms, 144 k-points, 1,152-point k-mesh for the density of states, spin-polarised): 19 s on 16 vCPUs (Intel Xeon).", "r²SCAN+SOC single point with density of states (9 atoms, 144 k-points, 1,152-point k-mesh for the density of states): 80 s on 16 vCPUs (Intel Xeon).", "Together these used 61 vCPU-hours."]}}